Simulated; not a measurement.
{"formula": "La2MgO4", "space_group": "Cmce", "property": "lattice thermal conductivity", "of": {"temperature_K": 300}, "method": {"name": "harmonic phonons by finite displacements in r²SCAN", "program": "Our DFT code for the forces and phonopy 4.13 for the interpolation, with our own scripts for the force constants and sums", "known_error": "In our tests of r²SCAN, 11 of 136 crystals with a measured structure had an imaginary mode, and in 7 crystals whose lowest mode was at 20i to 73i cm⁻¹, VASP's lay within 9 cm⁻¹ of it."}, "notes": ["Wavevectors q are in the reciprocal axes of the conventional cell. After ≡ comes the shortest equivalent one.", "The remaining notes are on the crystal's structure and ground state.", "The gap in r²SCAN is typically 20 to 30% too narrow, by our tests."], "caution": "Some of these results are doubtful; see the notes after them.", "values": {"conductivity_W_per_m_K": null}, "structure": {"cell": {"a": 5.51, "b": 12.469, "c": 5.601}, "sites": [["La", "8f", 0, 0.1375, 0.4891], ["Mg", "4a", 0, 0, 0], ["O", "8e", 0.25, 0.4861, 0.25], ["O", "8f", 0, 0.1776, 0.0559]], "relaxed_in": "r²SCAN", "starting_structure": "a calculated one from the Alexandria database"}, "ground_state": {"method": "r²SCAN", "program": "our DFT code", "energy_above_hull_meV_per_atom": 35, "magnetic_order": "none"}, "notes_on_the_results": {"notes": ["No conductivity was calculated, since the Boltzmann equation needs every phonon to be real.", "There are imaginary modes at 1 of the 6 wavevectors that were calculated. The lowest calculated mode is 56i cm⁻¹ at the zone-boundary point q = (1, 0, 0) ≡ (0, 1, 0). It has 75% of its kinetic energy on O and 25% on La, and moves the atoms mostly along a. O moves furthest. So the crystal would distort at 0 K, unless zero-point motion prevents it. Heat can make such a structure stable, which harmonic phonons can't show."]}, "run_times": {"this_property": ["Our DFT code, r²SCAN single point, 62 runs: from 11 s (14 atoms, 48 k-points) to 80 s (28 atoms, 24 k-points) on 4 vCPUs (AMD EPYC), summing to 48 min.", "Our DFT code, r²SCAN DFPT permittivity and Born charges with their ground state (14 atoms, 48 k-points, further k-points of its own for the field's response): 30 s on 4 vCPUs (AMD EPYC).", "phonopy, phonon spectrum and thermal properties from given force constants (14 atoms): 5 s on 4 vCPUs (AMD EPYC).", "phonopy, phonon density of states from given force constants (14 atoms): 3 s on 4 vCPUs (AMD EPYC).", "Together these used 3.3 vCPU-hours."]}}